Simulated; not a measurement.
{"title": "First ligand exchange, on β-Si₃N₄(0001) with 6.0 NH₂ and 6.0 NH per nm²: SiH₃(NsBu₂) binds at N–H and loses NsBu₂ as HNsBu₂", "sort": "first ligand exchange", "process": "Steps of this sort occur in a precursor's half-cycle of atomic layer deposition. These molecules and this surface are one of many combinations that were calculated for comparison, and need not be a working process.", "equation": "N–H* + SiH₃(NsBu₂) → N–SiH₃* + HNsBu₂", "notation": "A star marks what is bound to the surface. NsBu₂ is di-sec-butylamido.", "surface": "β-Si₃N₄(0001) with 6.0 NH₂ and 6.0 NH per nm²", "molecules": ["SiH₃(NsBu₂), (di-sec-butylamino)silane (DSBAS)", "HNsBu₂, di-sec-butylamine"], "series": [{"series": "on several surfaces: SiH₃(NsBu₂) binds at X–H and loses NsBu₂ as HNsBu₂", "what_changes": "the surface", "here": "β-Si₃N₄(0001) with 6.0 NH₂ and 6.0 NH per nm²"}, {"series": "on β-Si₃N₄(0001) with 6.0 NH₂ and 6.0 NH per nm²: SiH₃L binds at N–H and loses L as HL", "what_changes": "the ligand L", "here": "NsBu₂"}], "method": {"slab": "The slab was cut from the bulk crystal, with five atomic planes. Its lowest layers are held at the bulk's places, and their cut bonds are capped with H. Its top was annealed with the learned potential PET-MAD-S 1.6, and r²SCAN+rVV10 then chose among several forms. The cell has r²SCAN+rVV10's own lattice constants. The crystal's own narrow channels run straight through the slab, to its held back. For this record DFT relaxed all but the 60 held atoms of the slab's 159 (Si₄₅N₆₉H₄₅), in a periodic cell of 13.16 by 13.16 Å at 120° (1.50 nm²) that is 27.5 Å high. Any DFT that went into making the slab beforehand, as for its lattice constants, was done in our DFT code, another plane-wave PAW code.", "dft": "Plane-wave PAW DFT in VASP 6.6.1, with a cutoff of 500 eV, the Γ point alone, Gaussian smearing of 0.01 eV and a dipole correction. Each gas is one molecule in a box, at the same cutoff. The PAW datasets are VASP's C_GW_new, H_GW, N_GW_new and Si, whose projectors are applied in real space on slabs. Structures were converged on r²SCAN+rVV10's own forces, to 0.03 eV/Å unless a doubt says otherwise, by our optimiser, in which a learned potential only chooses the next point. Each energy is then a single point from a fresh start, with its total moment held at a whole number. Where a closed shell on a slab had orbitals that polarise easily, or a narrow gap, a start with opposed moments was tried too, and a triplet if that won, if the gap was narrow or, in r²SCAN+rVV10, if one atom had filled and empty levels close together. A molecule with a small gap was tried at other total moments. Other methods began from r²SCAN+rVV10's moments, and on a slab kept an open shell's total. The lowest state is given, and that search can miss a lower one. The values in HSE06-D3(BJ), rev-vdW-DF2 and RPBE are such single points on r²SCAN+rVV10's structures, and not those methods' own minima or saddles. RPBE has no dispersion term, so can put a state that dispersion binds, as it does a large adsorbed molecule, far too high. Short launches in RPBE start each run, seed its spins, and print the charges of r²SCAN+rVV10's orbitals, which they then hold still. Their energies and forces, of which VASP can warn, aren't used.", "search": "Paths were searched with the potential PET-MAD (PET-MAD-S 1.6, learned from r²SCAN without spin), with D3(BJ) added. From 4 choices of reacting atoms it relaxed 224 poses with the bonds half made, tried to climb from 32 of them to saddles, and drove the bonds from 20 other starts, and found 36 paths, repeats included. The choices were of these sorts: at an NH₂ bonded to one Si, with that group's own hydrogen; at an NH bonded to two Si, with that group's own hydrogen; at an NH₂ bonded to one Si, whose proton is passed on by an NH bonded to two Si; at an NH bonded to two Si, whose proton is passed on by an NH₂ bonded to one Si. A second learned potential made 188 further searches for saddles and relaxed 200 poses of the adsorbed gas. The path that is given began as the second potential's proposal. 7 of the lowest paths were then tried in DFT. The record gives one that runs downhill from the gas if there is one, and otherwise the lowest, preferring those without side reactions. Each saddle has a negative curvature in DFT, and was followed down on both sides. A lower path, or another reaction altogether, may exist. Any barrier between the gas and the path's start wasn't searched for in DFT.", "clusters": "A value “on a cluster” is the slab's in HSE06-D3(BJ), plus the named method's less HSE06-D3(BJ)'s on C8H26N2Si2, which is cut from each structure around the reacting atoms, with H on its 3 cut bonds. A gas is its own cluster. Those runs are PySCF's, all-electron and scalar-relativistic (X2C), with density fitting and no counterpoise correction. The functionals are in x2c-TZVPPall with added diffuse functions, and the VV10 and rVV10 terms are evaluated on densities that were converged without them. Whatever the cluster leaves out, such as most of a molecule's binding by dispersion, stays the hybrid's. As a test of the cut, the change from r²SCAN+rVV10 to HSE06-D3(BJ) in the barrier differs by 0.04 eV between cluster and slab, or 3% of that value. In six other cases, ωB97M-V's values on a cluster lay a mean 0.07 eV (6%) from its values on the whole slab in our DFT code, mostly binding more, and 0.19 eV (25%) for one adsorption.", "zero_point_terms": "They are harmonic, from the vibrations of 13 atoms at and around the reacting bonds, with all the others held. Each is for r²SCAN+rVV10's own states, and needn't suit a method whose value is between others. None is given for a value whose free molecule isn't wholly among those atoms. DFT's are from central differences of 0.03 Å, which soften the turning of an X–H, so that a free H₂'s or HF's reads up to about 200i cm⁻¹. "}, "known_errors": ["This sort of step missed our check against measurements. Against 4 measured apparent activation energies, of silanes with silica's OH and of water with Al–CH₃, with zero-point terms added, r²SCAN+rVV10 was off by 0.27 eV on average (31% of their mean size), and too low in 2. On the same structures the error was 0.26 eV (30%) in HSE06-D3(BJ), 0.28 eV (33%) in rev-vdW-DF2, 0.48 eV (56%) in RPBE. Of 5 differences over 0.3 eV between those cases, r²SCAN+rVV10 had the right sign in 3, and was off by 0.45 eV (55%) on average. One reference was measured in supercritical CO₂, and one is our slope through two measured rates. No barrier of a metal precursor, or on a nitride, was checked. As a rough test of energies, one molecule's ligand exchanges in r²SCAN+rVV10 released this share of a whole cycle's measured heat, which includes the film's condensation: 72% for Al₂O₃. These checks, and any counts of repeated searches, are from calculations in our DFT code, another code. On our DFT code's structures for 81 cases, VASP's barriers and energies differed from that code's by a mean 0.016 eV in r²SCAN+rVV10 (1.4% of their mean size), by 0.009 eV or less in HSE06-D3(BJ) and RPBE (under 1%), and by 0.031 eV in rev-vdW-DF2 (3%). In the 38 quickest of 64 cases that were repeated whole, r²SCAN+rVV10's values differed by a median 0.013 eV (1%). But three of those searches ended with another path or site, and had values up to fourfold, or 1.5 eV, apart.", "In 97 random steps of this kind, searched with one potential, a second search with twice the tries found a path more than 0.1 eV lower, or one with no barrier, in 16, where barriers averaged 0.9 eV. Three slower ones hadn't ended, and neither search can find a mechanism that wasn't among its routes.", "In our DFT code, a finer k-mesh moved barriers and reaction energies by under 0.01 eV on average (under 1%), and by 0.17 eV at most.", "Energies are electronic ones, extrapolated to no smearing, with no zero-point, thermal or entropy terms and no spin–orbit coupling. They hold for this slab and coverage, and the slab's size wasn't varied for this case."], "reacting_bonds": {"site_and_mechanism": "at an NH₂ bonded to one Si, with that group's own hydrogen", "bonds_to_form": ["H137–N168", "Si160–N134"], "bonds_to_break": ["N134–H137"], "bonds_free_to_break_or_stay": ["Si160–N168"]}, "outcome": "One saddle was found on the path.", "values": [{"quantity": "barrier", "definition": "The energy of the saddle less that of the adsorbed complex. The path itself starts 0.21 eV above the latter, and no barrier between those two was calculated.", "eV": {"r²SCAN+rVV10": 1.41, "HSE06-D3(BJ)": 1.37, "rev-vdW-DF2": 1.31, "RPBE": 1.44, "ωB97M-V on a cluster": 1.54}, "agreement": "The slab's 3 methods with dispersion span 0.10 eV, or 7% of r²SCAN+rVV10's value.", "zero_point_term_to_add_eV": {"r²SCAN+rVV10": -0.1}}, {"quantity": "saddle's energy from the gas", "definition": "The energy of the saddle less that of the reactants apart. It's negative where the saddle lies below the gas's level.", "eV": {"r²SCAN+rVV10": 0.77, "HSE06-D3(BJ)": 0.68, "rev-vdW-DF2": 0.78, "RPBE": 2.11, "ωB97M-V on a cluster": 0.84}, "agreement": "The slab's 3 methods with dispersion agree on the sign, and span 0.10 eV, or 13% of r²SCAN+rVV10's value. RPBE, without dispersion, has the same sign as r²SCAN+rVV10."}, {"quantity": "reverse barrier", "definition": "The energy of the saddle less that of the path's end.", "eV": {"r²SCAN+rVV10": 1.41, "HSE06-D3(BJ)": 1.44, "rev-vdW-DF2": 1.35, "RPBE": 1.77, "ωB97M-V on a cluster": 1.57}, "agreement": "The slab's 3 methods with dispersion span 0.09 eV, or 6% of r²SCAN+rVV10's value.", "zero_point_term_to_add_eV": {"r²SCAN+rVV10": -0.1}}, {"quantity": "largest rise", "definition": "Each method's own largest rise from one state to a later one, between the reactants and the products, among the states that it calculated. In r²SCAN+rVV10 it's from the adsorbed complex to the saddle.", "eV": {"r²SCAN+rVV10": 1.41, "HSE06-D3(BJ)": 1.37, "rev-vdW-DF2": 1.31, "RPBE": 2.11, "ωB97M-V on a cluster": 1.54}, "agreement": "The slab's 3 methods with dispersion span 0.10 eV, or 7% of r²SCAN+rVV10's value.", "zero_point_term_to_add_eV": {"r²SCAN+rVV10": -0.1}}, {"quantity": "adsorption energy", "definition": "The energy of the adsorbed complex less that of the reactants apart. It's negative where the gas binds, before it reacts. Only places near the reacting sites were searched.", "eV": {"r²SCAN+rVV10": -0.64, "HSE06-D3(BJ)": -0.69, "rev-vdW-DF2": -0.53, "RPBE": 0.67, "ωB97M-V on a cluster": -0.7}, "agreement": "The slab's 3 methods with dispersion agree on the sign, and span 0.16 eV, or 25% of r²SCAN+rVV10's value. RPBE, without dispersion, has the opposite sign to r²SCAN+rVV10."}, {"quantity": "reaction energy", "definition": "The energy of the products apart less that of the reactants apart. It's negative where the step releases energy. The surface after was relaxed from this path's end, and may not be in its lowest form.", "eV": {"r²SCAN+rVV10": -0.42, "HSE06-D3(BJ)": -0.51, "rev-vdW-DF2": -0.4, "RPBE": -0.38, "ωB97M-V on a cluster": -0.48}, "agreement": "The slab's 3 methods with dispersion agree on the sign, and span 0.11 eV, or 26% of r²SCAN+rVV10's value. RPBE, without dispersion, has the same sign as r²SCAN+rVV10."}, {"quantity": "reaction energy before anything leaves", "definition": "The energy of the path's end less that of the reactants apart.", "eV": {"r²SCAN+rVV10": -0.64, "HSE06-D3(BJ)": -0.76, "rev-vdW-DF2": -0.56, "RPBE": 0.34, "ωB97M-V on a cluster": -0.73}, "agreement": "The slab's 3 methods with dispersion agree on the sign, and span 0.20 eV, or 31% of r²SCAN+rVV10's value. RPBE, without dispersion, has the opposite sign to r²SCAN+rVV10."}, {"quantity": "desorption energy of what leaves", "definition": "The energy of the products apart less that of the path's end. It includes the surface's relaxation afterwards, and no barrier to it was searched for.", "eV": {"r²SCAN+rVV10": 0.22, "HSE06-D3(BJ)": 0.25, "rev-vdW-DF2": 0.16, "RPBE": -0.72, "ωB97M-V on a cluster": 0.25}, "agreement": "The slab's 3 methods with dispersion agree on the sign, and span 0.09 eV, or 41% of r²SCAN+rVV10's value. RPBE, without dispersion, has the opposite sign to r²SCAN+rVV10."}], "rate_constants": {"about": "log₁₀ of rates in s⁻¹ over one saddle at one site, by harmonic transition-state theory. Each takes its method's energies, and r²SCAN+rVV10's quantum vibrations of the atoms that the zero-point terms cover, with those under 50 cm⁻¹ raised to that. The spread is that of the methods with dispersion. It isn't the whole error, since tunnelling, other paths, anharmonic motion and the other atoms' entropy are left out. None is given where a barrier is too low for the theory, or from a molecule that the method binds by under 3kT. They haven't been checked against measurements, and aren't rates of growth or etching.", "tables": [{"of": "From the adsorbed complex over the saddle. The molecule can desorb instead, so this doesn't rank gases by how readily they react.", "rates": [{"celsius": 100, "log10_per_second": {"r²SCAN+rVV10": -5.2, "HSE06-D3(BJ)": -4.7, "rev-vdW-DF2": -3.9, "RPBE": null, "ωB97M-V on a cluster": -7.0}, "spread_in_decades": 3.1}, {"celsius": 200, "log10_per_second": {"r²SCAN+rVV10": -1.5, "HSE06-D3(BJ)": -1.1, "rev-vdW-DF2": -0.5, "RPBE": null, "ωB97M-V on a cluster": -2.9}, "spread_in_decades": 2.4}, {"celsius": 300, "log10_per_second": {"r²SCAN+rVV10": 0.9, "HSE06-D3(BJ)": 1.2, "rev-vdW-DF2": 1.8, "RPBE": null, "ωB97M-V on a cluster": -0.2}, "spread_in_decades": 2.0}, {"celsius": 400, "log10_per_second": {"r²SCAN+rVV10": 2.6, "HSE06-D3(BJ)": 2.9, "rev-vdW-DF2": 3.3, "RPBE": null, "ωB97M-V on a cluster": 1.6}, "spread_in_decades": 1.7}]}, {"of": "Backwards from the path's end over the saddle. The molecule can desorb instead, so this doesn't rank gases by how readily they react.", "rates": [{"celsius": 100, "log10_per_second": {"r²SCAN+rVV10": -5.6, "HSE06-D3(BJ)": -6.0, "rev-vdW-DF2": -4.7, "RPBE": null, "ωB97M-V on a cluster": -7.8}, "spread_in_decades": 3.1}, {"celsius": 200, "log10_per_second": {"r²SCAN+rVV10": -1.9, "HSE06-D3(BJ)": -2.2, "rev-vdW-DF2": -1.2, "RPBE": null, "ωB97M-V on a cluster": -3.6}, "spread_in_decades": 2.4}, {"celsius": 300, "log10_per_second": {"r²SCAN+rVV10": 0.5, "HSE06-D3(BJ)": 0.3, "rev-vdW-DF2": 1.1, "RPBE": null, "ωB97M-V on a cluster": -0.9}, "spread_in_decades": 2.0}, {"celsius": 400, "log10_per_second": {"r²SCAN+rVV10": 2.2, "HSE06-D3(BJ)": 2.0, "rev-vdW-DF2": null, "RPBE": null, "ωB97M-V on a cluster": 1.0}}]}]}, "notes": ["Where two minima follow each other on the path, the saddle between them wasn't located. They can differ in conformation or in bonding.", "A separate search over sites and conformers found no product of this equation alone that lies more than 0.05 eV below this path's.", "HSE06-D3(BJ)'s exact exchange is on VASP's coarser grid (PRECFOCK = Fast). "], "states": {"about": "All of these are r²SCAN+rVV10's, unless a key names another method. An atom's number is its place in the cell, and a bonded neighbour is any atom within about 1.3 times the sum of the covalent radii, which at a saddle can be a mere contact. Energies count from the surface before the step, with any arriving gas far away. An imaginary wavenumber is from DFT's curvature along a direction that the optimiser's model gave, so its size is roughly a lower limit. Stiff vibrations are the harmonic ones above 1300 cm⁻¹, of the atoms around the reacting bonds alone. A slab's gap and edges are those of the whole thin slab at its k-points, surface states and underside included, so they aren't the material's own. Where a molecule has no bound empty level, its LUMO is a state of its box. The dipole is the whole cell's, and is positive where its positive end is on top. Bader's charges are from VASP's smooth valence density, in basins that critic2 found, and in tests lay up to 0.23 e from those of our DFT code (about 6% of Si's, and 10% of H's). ", "in_order": [{"state": "the surface before the step", "is": "a minimum", "lengths_Å": {"N134–H137": 1.01}, "stiff_vibrations_per_cm": [1526, 3502, 3602], "bonded_neighbours_Å": {"N134": "H140 1.01, H137 1.01, Si86 1.73", "H137": "N134 1.01"}, "bader_charges_e": {"N134": -1.65, "H137": 0.41}, "gap_eV": {"r²SCAN+rVV10": 3.7, "HSE06-D3(BJ)": 4.14}, "band_edges_from_the_vacuum_eV": {"r²SCAN+rVV10": {"highest_filled": -4.24, "lowest_empty": -0.54}, "HSE06-D3(BJ)": {"highest_filled": -4.87, "lowest_empty": -0.73}}, "dipole_e_Å": 0.75}, {"state": "the arriving gas", "is": "a molecule of SiC₈H₂₁N", "lengths_Å": {"Si160–N168": 1.72}, "stiff_vibrations_per_cm": [1362, 1401, 2146, 2207, 2223, 2964, 3007], "bonded_neighbours_Å": {"Si160": "H163 1.48, H162 1.48, H161 1.49, N168 1.72", "N168": "C169 1.47, C166 1.48, Si160 1.72"}, "bader_charges_e": {"Si160": 2.73, "N168": -1.54}, "homo_lumo_gap_eV": {"r²SCAN+rVV10": 5.02, "HSE06-D3(BJ)": 5.41}}, {"state": "the adsorbed complex", "is": "a minimum off the path, the lowest that was found with the gas whole, which may lie at another site", "energy_eV": -0.64, "lengths_Å": {"Si160–N168": 1.74, "H189–H137": 2.0, "Si160–N134": 3.24}, "bonded_neighbours_Å": {"N134": "H137 1.01, H140 1.01, Si86 1.72", "H137": "N134 1.01", "Si160": "H162 1.47, H163 1.48, H161 1.50, N168 1.74", "N168": "C169 1.47, C166 1.48, Si160 1.74", "H189": "C172 1.09"}, "bader_charges_e": {"N134": -1.67, "H137": 0.43, "Si160": 2.71, "N168": -1.52, "H189": 0.01, "sum over the atoms from the gas": -0.02}, "gap_eV": {"r²SCAN+rVV10": 3.71, "HSE06-D3(BJ)": 4.13}, "dipole_e_Å": 0.77}, {"state": "the path's start", "is": "a minimum", "energy_eV": -0.43, "lengths_Å": {"H137–N168": 2.27, "Si160–N134": 3.34, "N134–H137": 1.01, "Si160–N168": 1.73}}, {"state": "the saddle", "is": "a saddle", "energy_eV": 0.77, "lengths_Å": {"H137–N168": 1.22, "Si160–N134": 2.1, "N134–H137": 1.38, "Si160–N168": 1.87}, "angles_deg": {"N134–H137–N168": 137, "Si160–N168–H137": 79, "H137–N134–Si160": 68, "N168–Si160–N134": 75}, "imaginary_wavenumber_per_cm": 1107, "bonded_neighbours_Å": {"N134": "H140 1.03, Si86 1.72, Si160 2.10", "H137": "N168 1.22", "Si160": "H161 1.49, H163 1.49, H162 1.53, N168 1.87, N134 2.10", "N168": "H137 1.22, C169 1.49, C166 1.49, Si160 1.87"}, "bader_charges_e": {"N134": -1.88, "H137": 0.49, "Si160": 2.75, "N168": -1.41}, "gap_eV": {"r²SCAN+rVV10": 3.69, "HSE06-D3(BJ)": 4.1}, "dipole_e_Å": 0.74}, {"state": "intermediate 1", "is": "a minimum", "energy_eV": 0.35, "lengths_Å": {"H137–N168": 1.02, "Si160–N134": 1.81, "N134–H137": 2.21, "Si160–N168": 2.05}}, {"state": "the path's end", "is": "a minimum", "energy_eV": -0.64, "lengths_Å": {"H137–N168": 1.01, "Si160–N134": 1.71, "N134–H137": 3.4, "Si160–N168": 3.59}, "bonded_neighbours_Å": {"N134": "H140 1.02, Si160 1.71, Si86 1.72", "H137": "N168 1.01", "Si160": "H162 1.48, H161 1.49, H163 1.49, N134 1.71", "N168": "H137 1.01, C169 1.47, C166 1.47"}, "bader_charges_e": {"N134": -2.05, "H137": 0.42, "Si160": 2.74, "N168": -1.17}, "gap_eV": {"r²SCAN+rVV10": 3.84, "HSE06-D3(BJ)": 4.33}, "dipole_e_Å": 0.47}, {"state": "the surface after the step", "is": "a minimum", "lengths_Å": {"Si160–N134": 1.71}, "stiff_vibrations_per_cm": [2159, 2179, 2205, 3406], "bonded_neighbours_Å": {"N134": "H140 1.02, Si160 1.71, Si86 1.73", "Si160": "H162 1.49, H161 1.49, H163 1.49, N134 1.71"}, "bader_charges_e": {"N134": -2.05, "Si160": 2.74}, "gap_eV": {"r²SCAN+rVV10": 3.9, "HSE06-D3(BJ)": 4.34}, "band_edges_from_the_vacuum_eV": {"r²SCAN+rVV10": {"highest_filled": -4.54, "lowest_empty": -0.64}, "HSE06-D3(BJ)": {"highest_filled": -5.15, "lowest_empty": -0.81}}, "dipole_e_Å": 0.51}, {"state": "the leaving gas", "is": "a molecule of C₈H₁₉N", "lengths_Å": {"H137–N168": 1.02}, "stiff_vibrations_per_cm": [1335, 1345, 1483, 2887, 3009, 3471], "bonded_neighbours_Å": {"H137": "N168 1.02", "N168": "H137 1.02, C166 1.46, C169 1.47"}, "bader_charges_e": {"H137": 0.4, "N168": -1.15}, "homo_lumo_gap_eV": {"r²SCAN+rVV10": 5.01, "HSE06-D3(BJ)": 5.46}}]}, "structures": {"about": "Positions in Å of the reacting groups and the atoms that hold them, with the vacuum along +z. The slab is periodic in its plane, so two bonded atoms may be printed a cell apart. The minima and saddles are r²SCAN+rVV10's.", "the path's start": "Si86 1.53 9.81 13.02; N134 2.08 8.93 14.39; H137 1.92 9.34 15.30; H140 1.83 7.95 14.40; Si160 3.96 9.07 17.15; H161 4.43 10.18 16.28; H162 4.85 9.04 18.36; H163 4.11 7.75 16.48; C164 2.05 13.13 18.21; C165 2.23 11.66 18.56; C166 1.75 10.72 17.44; C167 0.24 10.75 17.28; N168 2.30 9.35 17.53; C169 1.67 8.27 18.31; C170 1.36 8.63 19.76; C171 0.49 7.60 17.59; C172 0.20 6.19 18.10; H173 1.00 13.41 18.11; H174 2.56 13.38 17.27; H175 2.48 13.78 18.99; H176 3.30 11.46 18.74; H177 1.71 11.42 19.50; H178 2.17 11.13 16.51; H179 -0.10 11.78 17.15; H180 -0.27 10.36 18.17; H181 -0.09 10.18 16.41; H182 2.45 7.48 18.36; H183 0.54 9.36 19.83; H184 2.23 9.06 20.25; H185 1.05 7.74 20.32; H186 0.73 7.56 16.52; H187 -0.41 8.21 17.68; H188 -0.14 6.19 19.14; H189 1.10 5.57 18.05; H190 -0.57 5.71 17.50", "the saddle": "Si86 1.53 9.80 13.06; N134 1.93 8.89 14.46; H137 1.19 8.96 15.63; H140 1.82 7.91 14.20; Si160 3.14 8.85 16.18; H161 3.90 10.04 15.71; H162 3.76 8.77 17.58; H163 3.48 7.46 15.77; C164 1.99 12.80 17.79; C165 1.91 11.30 18.06; C166 1.07 10.57 17.01; C167 -0.42 10.81 17.17; N168 1.40 9.13 16.82; C169 0.95 8.06 17.75; C170 1.08 8.42 19.22; C171 -0.43 7.53 17.37; C172 -0.75 6.18 18.01; H173 1.01 13.28 17.82; H174 2.43 13.00 16.80; H175 2.62 13.30 18.53; H176 2.92 10.88 18.07; H177 1.49 11.14 19.06; H178 1.36 10.99 16.03; H179 -0.63 11.89 17.15; H180 -0.79 10.42 18.13; H181 -1.00 10.36 16.36; H182 1.66 7.23 17.57; H183 0.35 9.18 19.52; H184 2.08 8.79 19.45; H185 0.90 7.53 19.84; H186 -0.46 7.42 16.28; H187 -1.21 8.26 17.63; H188 -0.87 6.26 19.09; H189 0.04 5.45 17.81; H190 -1.68 5.77 17.61", "the path's end": "Si86 1.53 9.81 13.02; N134 1.98 8.93 14.43; H137 -0.73 7.80 16.15; H140 1.80 7.93 14.34; Si160 2.36 9.49 16.00; H161 1.36 10.46 16.55; H162 2.49 8.34 16.93; H163 3.67 10.22 16.02; C164 -0.87 11.05 19.14; C165 -0.57 9.57 18.93; C166 -1.30 8.98 17.71; C167 -2.80 8.81 18.01; N168 -0.59 7.82 17.16; C169 -0.76 6.45 17.65; C170 -0.57 6.35 19.16; C171 -2.05 5.75 17.18; C172 -1.99 4.23 17.27; H173 -1.93 11.24 19.34; H174 -0.60 11.63 18.25; H175 -0.30 11.46 19.98; H176 0.50 9.43 18.77; H177 -0.83 9.02 19.84; H178 -1.21 9.74 16.92; H179 -3.24 9.77 18.28; H180 -2.96 8.12 18.84; H181 -3.35 8.42 17.15; H182 0.07 5.89 17.19; H183 -1.39 6.81 19.71; H184 0.36 6.83 19.46; H185 -0.52 5.30 19.46; H186 -2.22 6.03 16.13; H187 -2.91 6.12 17.74; H188 -1.94 3.88 18.30; H189 -1.11 3.84 16.73; H190 -2.87 3.77 16.80"}, "run_times": ["search for the step's paths with the learned potential PET-MAD and D3(BJ) (190 atoms): 9,616 s on 16 vCPUs (AMD EPYC).", "first guesses at the step's saddles with the learned potential PET-MAD and D3(BJ) (190 atoms): 1,015 s on 16 vCPUs (AMD EPYC).", "searches for saddles and their ends with a learned potential, and not DFT, 3 runs (190 atoms): 43 to 223 s each on one shared H100.", "relaxations with a learned potential, and not DFT, 2 runs (162 to 190 atoms): 28 to 33 s each on one shared H100.", "checks of the proposed structures with the learned potential PET-MAD and D3(BJ), 2 runs (190 atoms): 156 to 312 s each on 8 vCPUs (AMD EPYC).", "search for the lowest product with the learned potential PET-MAD and D3(BJ) (190 atoms): 697 s on 16 vCPUs (Intel Xeon).", "single points of a molecule or a capped cluster in HSE06-D3(BJ), ωB97M-V, r²SCAN+rVV10, in a triple-zeta basis, in PySCF, 4 runs (7 to 31 atoms): 25 to 279 s each on 8 vCPUs (AMD EPYC).", "single points of a molecule or a capped cluster in HSE06-D3(BJ), ωB97M-V, r²SCAN+rVV10, in a triple-zeta basis, in PySCF, 3 runs (38 atoms): 218 to 342 s each on 16 vCPUs (AMD EPYC, Intel Xeon)."]}